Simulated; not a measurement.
{"formula": "La2Zn2O5", "space_group": "Pnma", "property": "relaxed structure and formation energy", "method": {"name": "r²SCAN", "program": "dft", "known_error": "On oxides and halides in our tests, it missed measured formation enthalpies by 0.07 eV per atom and volumes by 1% on average. Its competing phases and elements may have used any of our builds. Put on one zero, their energies agreed within 0.13 meV per atom in nine of ten, but about one magnetic run in fifty ended in another state."}, "notes": ["The hull is built from a list of measured and predicted phases of these elements, in the same method. Most of those were relaxed by a learned potential and then loosely by DFT, which in a few left the potential's cell as it was.", "A label such as Zn1 counts that element's sites, in the structure's order.", "The formation energy is relative to double hcp La, hcp Zn and O₂ molecules.", "Our list of phases has no other structure of this formula, so none was compared.", "The relaxed crystal is itself among the listed phases, one from the Materials Project.", "The gap of an oxide of Zn, Cd, In or tetravalent Sn in r²SCAN is often half the real one."], "values": {"formation_energy_eV_per_atom": -2.721, "energy_above_hull_meV_per_atom": 52, "cohesive_energy_eV_per_atom": 5.5, "band_gap_eV": 2.27, "gap_is_direct": true, "least_direct_gap_eV": 2.27, "density_g_per_cm3": 6.49, "volume_Å3_per_atom": 13.89, "magnetic_order": "none", "dimensions_of_bonding": 3, "is_polar": false, "nearest_neighbours_Å": {"Zn–O": 1.93, "La–O": 2.38}, "neighbours": {"La": "8 O (6 at 2.38 to 2.69 and 2 at 3.13 to 3.18 Å) and 1 Zn at 3.17 Å [1 more O at 3.42 Å]", "Zn1": "6 O (2 at 2.01, 2 at 2.04 and 2 at 2.30 Å) [ZnO₆ octahedron, uneven bonds, angles 87 to 93°]", "Zn2": "4 O (2 at 1.93, 1 at 2.01 and 1 at 2.02 Å) [ZnO₄ tetrahedron, angles 102 to 126°]", "O1": "2 Zn at 2.01 and 2.02 Å (125° apart) and 2 La at 2.41 Å", "O2": "2 Zn at 1.93 and 2.30 Å and 3 La (1 at 2.38, 1 at 2.49 and 1 at 3.18 Å)", "O3": "2 Zn at 2.01 and 2.04 Å (157° apart) and 3 La (1 at 2.40, 1 at 2.58 and 1 at 2.69 Å)"}, "shortest_distances_of_other_pairs_Å": {"Zn–Zn": 3.58, "La–La": 3.61}, "lowest_mixture_of_other_formulas": [{"formula": "La2O3", "space_group": "P-3m1", "share_of_atoms": 0.556, "formation_energy_eV_per_atom": -3.683, "structure_is_from": "the Materials Project"}, {"formula": "ZnO", "space_group": "P6_3mc", "share_of_atoms": 0.444, "formation_energy_eV_per_atom": -1.636, "structure_is_from": "the Materials Project"}], "energy_above_that_mixture_meV_per_atom": 52}, "structure": {"cell": {"a": 5.545, "b": 15.868, "c": 5.682}, "sites": [["La", "8d", 0.0288, 0.1133, 0.4882], ["Zn", "4a", 0, 0, 0], ["Zn", "4c", 0.0439, 0.25, 0.9487], ["O", "4c", 0.399, 0.25, 0.8775], ["O", "8d", 0.0353, 0.6415, 0.9189], ["O", "8d", 0.2143, 0.5174, 0.2878]], "relaxed_in": "r²SCAN", "before_relaxation": {"source": "a calculated one from the Alexandria database", "space_group": "Pnma", "cell": {"a": 5.674, "b": 15.891, "c": 5.743}, "sites": [["La", "8d", 0.0421, 0.1145, 0.4883], ["Zn", "4a", 0, 0, 0], ["Zn", "4c", 0.0484, 0.25, 0.9501], ["O", "4c", 0.3987, 0.25, 0.8761], ["O", "8d", 0.0413, 0.642, 0.9096], ["O", "8d", 0.2021, 0.5201, 0.2995]]}}, "notes_on_the_results": {"notes": ["DFT reaches this structure both by itself and after a learned potential has taken the relaxation's first steps. No distortion of lower symmetry was looked for, except any that an order of spins or orbitals brings, so the crystal may be unstable against one.", "Through its 8 O, La shares faces with 3 La and 3 Zn, edges with 2 Zn, and corners with 9 La and 3 Zn. Through its 6 O, Zn1 shares faces with 6 La, edges with 2 La, and corners with 6 Zn (Zn–O–Zn 141 to 157°). Through its 4 O, Zn2 shares edges with 2 La, and corners with 6 La and 4 Zn (Zn–O–Zn 125 to 141°).", "No moments survive from a start with parallel spins.", "The band gap is direct, at Γ."]}, "run_times": {"relaxation_and_ground_state": ["The learned potential PET-MAD, first guess at the structure, which DFT may not use (36 atoms): 16 s on 4 vCPUs (AMD EPYC).", "r²SCAN single point, 3 runs (36 atoms): from 26 s (80 k-points) to 50 s (18 k-points, spin-polarised) on 4 vCPUs (Intel Xeon), summing to 1.9 min.", "r²SCAN relaxation, 2 runs (36 atoms): 31 s (12 k-points, 6 steps) and 33 s (18 k-points, 7 steps) on 4 vCPUs.", "r²SCAN single point with band energies, 2 runs (36 atoms, 18 k-points): 34 s (bands at 4 k-points) and 53 s (bands at 47 k-points) on 4 vCPUs (Intel Xeon).", "Together these used 19 vCPU-minutes."]}}